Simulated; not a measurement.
{"formula": "SrLaAsO", "space_group": "Pmc2_1", "property": "effective masses", "method": {"name": "r²SCAN+rVV10 without spin–orbit coupling or phonons, as the bare bands' conductivity masses, averaged over each edge's carriers at 300 K", "program": "The DFT code and BoltzTraP2 26.3.1", "known_error": "In our tests against HSE06 with spin–orbit coupling, r²SCAN's mean masses were 8% off for the electrons of 12 semiconductors and 13% off for the holes of nine, which were mostly too light."}, "notes": ["A carrier's mass is the harmonic mean over directions.", "The distance to the next band is the least at one k-point, among the states within 0.1 eV of the edge.", "Values are capped at 50 mₑ. A heavier mass is only rough, and the interpolation's noise can make it far too light."], "caution": "The crystal's structure or ground state is in some doubt; see the notes after the results.", "structure": {"cell": {"a": 4.456, "b": 6.884, "c": 7.125}, "sites": [["Sr", "2a", 0, 0.1391, 0], ["La", "2b", 0.5, 0.4648, 0.3168], ["As", "2a", 0, 0.3039, 0.5759], ["O", "2b", 0.5, 0.2786, 0.0458]], "relaxed_in": "r²SCAN+rVV10", "starting_structure": "a calculated one from the Open Quantum Materials Database"}, "values": {"electron_mass_mₑ": 0.36, "electron_masses_by_direction_mₑ": {"along c": 0.28, "along a": 0.35, "along b": 0.55}, "electron_density_of_states_mass_mₑ": 0.35, "effective_density_of_conduction_states_at_300_K_per_cm3": 5.2e+18, "conduction_bottom_at": "Γ", "distance_to_the_next_conduction_band_eV": 1.01, "hole_mass_mₑ": 0.37, "hole_masses_by_direction_mₑ": {"along a": 0.16, "along c": 0.6, "along b": "over 50"}, "hole_density_of_states_mass_mₑ": 1.3, "effective_density_of_valence_states_at_300_K_per_cm3": 3.6e+19, "valence_top_at": "Γ", "distance_to_the_next_valence_band_eV": 0.54}, "ground_state": {"method": "r²SCAN+rVV10", "program": "dft", "energy_above_hull_meV_per_atom": 134, "magnetic_order": "none"}, "notes_on_the_results": {"notes": ["Holes, whose edge lies at Γ: 0.16 mₑ along a, 0.60 along c and 260 along b, with a harmonic mean of 0.37. Their density-of-states mass, with all bands and valleys, is 1.28 mₑ. At the edge's own wavevector, the next band lies 0.63 eV lower. Among the states within 0.1 eV of the edge, that vertical distance falls to about 0.54 eV.", "The remaining notes are on the crystal's structure and ground state.", "At its size, the gap in r²SCAN+rVV10 is typically 20 to 40% too narrow, by our tests, and can be under half the real one."]}, "run_times": {"this_property": ["r²SCAN+rVV10 single point with band energies (8 atoms, 120 k-points, bands at 54 k-points): 24 s on 4 vCPUs (AMD EPYC).", "r²SCAN+rVV10 single point with band energies, 5 runs (8 atoms, 120 k-points): from 10 s (bands at 213 k-points) to 17 s (bands at 320 k-points) on 16 vCPUs (AMD EPYC), summing to 65 s.", "BoltzTraP2, band interpolation and Boltzmann transport (8 atoms, 3 bands, 656 irreducible k-points): 20 s on 4 vCPUs (Intel Xeon).", "Together these used 20 vCPU-minutes."]}}